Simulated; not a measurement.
{"series": "on several surfaces: TiI₄ binds at X–H and loses I as HI", "what_changes": "the surface", "about": "These values are gathered from the members' own records, and the series may have further members that aren't given here. A pair of members is compared in the methods that have both. The methods disagree on it if two put it in opposite orders, each by more than any stated margin, and it's otherwise too close to tell if one is within that margin. Signs are counted likewise. A percentage is null where the mean size is within the margin. Agreement between methods doesn't show that they're right.", "quantities": [{"quantity": "the barrier from the lowest earlier minimum on the surface to the saddle, in eV", "methods_and_checks": [{"for": ["hydroxylated monoclinic HfO₂(-111), with 2.3 terminal OH and 2.3 bridging OH per nm²", "hydroxylated α-Al₂O₃(0001), with 15.3 bridging OH per nm²"], "about": "Plane-wave PAW DFT on slabs in VASP 6.6.1, with no zero-point terms. A learned potential proposed the structures, r²SCAN+rVV10 converged them, and any other method is a single point on those. This sort of step missed our check against measurements. Against 4 measured apparent activation energies, of silanes with silica's OH and of water with Al–CH₃, with zero-point terms added, r²SCAN+rVV10 was off by 0.27 eV on average (31% of their mean size), and too low in 2. On the same structures the error was 0.26 eV (30%) in HSE06-D3(BJ), 0.28 eV (33%) in rev-vdW-DF2, 0.48 eV (56%) in RPBE. Of 5 differences over 0.3 eV between those cases, r²SCAN+rVV10 had the right sign in 3, and was off by 0.45 eV (55%) on average. One reference was measured in supercritical CO₂, and one is our slope through two measured rates. No barrier of a metal precursor, or on a nitride, was checked. As a rough test of energies, one molecule's ligand exchanges in r²SCAN+rVV10 released this share of a whole cycle's measured heat, which includes the film's condensation: 72% for Al₂O₃. These checks, and any counts of repeated searches, are from calculations in our DFT code, another code. On our DFT code's structures for 81 cases, VASP's barriers and energies differed from that code's by a mean 0.016 eV in r²SCAN+rVV10 (1.4% of their mean size), by 0.009 eV or less in HSE06-D3(BJ) and RPBE (under 1%), and by 0.031 eV in rev-vdW-DF2 (3%). In the 38 quickest of 64 cases that were repeated whole, r²SCAN+rVV10's values differed by a median 0.013 eV (1%). But three of those searches ended with another path or site, and had values up to fourfold, or 1.5 eV, apart. RPBE has no dispersion term, so can put a state that dispersion binds, as it does a large adsorbed molecule, far too high. The methods' agreement is therefore also counted without it."}, {"for": ["α-cristobalite SiO₂(101) with 4.9 single silanols per nm²", "β-Si₃N₄(0001) with 6.0 NH₂ and 6.0 NH per nm²"], "about": "Plane-wave PAW DFT on slabs in VASP 6.6.1, with no zero-point terms. A learned potential proposed the structures, r²SCAN+rVV10 converged them, and any other method is a single point on those. This sort of step missed our check against measurements. Against 4 measured apparent activation energies, of silanes with silica's OH and of water with Al–CH₃, with zero-point terms added, r²SCAN+rVV10 was off by 0.27 eV on average (31% of their mean size), and too low in 2. On the same structures the error was 0.26 eV (30%) in HSE06-D3(BJ), 0.28 eV (33%) in rev-vdW-DF2, 0.48 eV (56%) in RPBE. Of 5 differences over 0.3 eV between those cases, r²SCAN+rVV10 had the right sign in 3, and was off by 0.45 eV (55%) on average. One reference was measured in supercritical CO₂, and one is our slope through two measured rates. No barrier of a metal precursor, or on a nitride, was checked. As a rough test of energies, one molecule's ligand exchanges in r²SCAN+rVV10 released this share of a whole cycle's measured heat, which includes the film's condensation: 72% for Al₂O₃. These checks, and any counts of repeated searches, are from calculations in our DFT code, another code. On our DFT code's structures for 81 cases, VASP's barriers and energies differed from that code's by a mean 0.016 eV in r²SCAN+rVV10 (1.4% of their mean size), by 0.009 eV or less in HSE06-D3(BJ) and RPBE (under 1%), and by 0.031 eV in rev-vdW-DF2 (3%). In the 38 quickest of 64 cases that were repeated whole, r²SCAN+rVV10's values differed by a median 0.013 eV (1%). But three of those searches ended with another path or site, and had values up to fourfold, or 1.5 eV, apart. RPBE has no dispersion term, so can put a state that dispersion binds, as it does a large adsorbed molecule, far too high. The methods' agreement is therefore also counted without it. A value “on a cluster” is a hybrid's on the slab, corrected to the named method on a cluster that is cut from it, and so isn't independent of that hybrid's."}], "members": [{"member": "hydroxylated monoclinic HfO₂(-111), with 2.3 terminal OH and 2.3 bridging OH per nm²", "note": "Its own record lists a doubt. Its barrier is out of a deeper well, in which a ligand has passed to the surface. ", "r²SCAN+rVV10": 1.02, "HSE06-D3(BJ)": 1.08, "rev-vdW-DF2": 0.91, "RPBE": 0.97}, {"member": "hydroxylated α-Al₂O₃(0001), with 15.3 bridging OH per nm²", "note": "Its own record lists a doubt.", "r²SCAN+rVV10": 1.48, "HSE06-D3(BJ)": 1.71, "rev-vdW-DF2": 1.41, "RPBE": 1.15}, {"member": "α-cristobalite SiO₂(101) with 4.9 single silanols per nm²", "r²SCAN+rVV10": 0.72, "HSE06-D3(BJ)": 0.71, "rev-vdW-DF2": 0.64, "RPBE": 0.84, "ωB97M-V on a cluster": 0.78}, {"member": "β-Si₃N₄(0001) with 6.0 NH₂ and 6.0 NH per nm²", "note": "Its own record lists a doubt. A deeper minimum, in which a bond had already parted, isn't counted.", "r²SCAN+rVV10": 0.81, "HSE06-D3(BJ)": 0.87, "rev-vdW-DF2": 0.68, "RPBE": 0.78, "ωB97M-V on a cluster": 1.01}], "agreement": {"margin": 0.03, "all methods but RPBE and ωB97M-V on a cluster": {"on_each_member's_sign": {"agree": 4, "disagree": 0}, "on_each_pair's_order": {"agree": 6, "disagree": 0}}, "all methods": {"on_each_member's_sign": {"agree": 4, "disagree": 0}, "on_each_pair's_order": {"agree": 5, "disagree": 1}}, "HSE06-D3(BJ) against r²SCAN+rVV10": {"on_each_member's_sign": {"agree": 4, "disagree": 0}, "on_each_pair's_order": {"agree": 6, "disagree": 0}, "mean_difference": 0.085, "mean_absolute_difference_as_percent_of_the_mean_size": 8.9, "mean_absolute_difference_in_changes_between_members_as_percent_of_their_mean_size": 28.9}, "rev-vdW-DF2 against r²SCAN+rVV10": {"on_each_member's_sign": {"agree": 4, "disagree": 0}, "on_each_pair's_order": {"agree": 6, "disagree": 0}, "mean_difference": -0.0975, "mean_absolute_difference_as_percent_of_the_mean_size": 9.7, "mean_absolute_difference_in_changes_between_members_as_percent_of_their_mean_size": 8.4}, "RPBE against r²SCAN+rVV10": {"on_each_member's_sign": {"agree": 4, "disagree": 0}, "on_each_pair's_order": {"agree": 5, "disagree": 1}, "mean_difference": -0.0725, "mean_absolute_difference_as_percent_of_the_mean_size": 13.2, "mean_absolute_difference_in_changes_between_members_as_percent_of_their_mean_size": 55.0}, "ωB97M-V on a cluster against r²SCAN+rVV10": {"on_each_member's_sign": {"agree": 2, "disagree": 0}, "on_each_pair's_order": {"agree": 1, "disagree": 0}, "mean_difference": 0.13, "mean_absolute_difference_as_percent_of_the_mean_size": 17.0, "mean_absolute_difference_in_changes_between_members_as_percent_of_their_mean_size": 155.6}}}, {"quantity": "the largest rise on the whole way from the reactants to the products, any desorption included, in eV", "methods_and_checks": [{"for": ["hydroxylated monoclinic HfO₂(-111), with 2.3 terminal OH and 2.3 bridging OH per nm²", "hydroxylated α-Al₂O₃(0001), with 15.3 bridging OH per nm²"], "about": "Plane-wave PAW DFT on slabs in VASP 6.6.1, with no zero-point terms. A learned potential proposed the structures, r²SCAN+rVV10 converged them, and any other method is a single point on those. This sort of step missed our check against measurements. Against 4 measured apparent activation energies, of silanes with silica's OH and of water with Al–CH₃, with zero-point terms added, r²SCAN+rVV10 was off by 0.27 eV on average (31% of their mean size), and too low in 2. On the same structures the error was 0.26 eV (30%) in HSE06-D3(BJ), 0.28 eV (33%) in rev-vdW-DF2, 0.48 eV (56%) in RPBE. Of 5 differences over 0.3 eV between those cases, r²SCAN+rVV10 had the right sign in 3, and was off by 0.45 eV (55%) on average. One reference was measured in supercritical CO₂, and one is our slope through two measured rates. No barrier of a metal precursor, or on a nitride, was checked. As a rough test of energies, one molecule's ligand exchanges in r²SCAN+rVV10 released this share of a whole cycle's measured heat, which includes the film's condensation: 72% for Al₂O₃. These checks, and any counts of repeated searches, are from calculations in our DFT code, another code. On our DFT code's structures for 81 cases, VASP's barriers and energies differed from that code's by a mean 0.016 eV in r²SCAN+rVV10 (1.4% of their mean size), by 0.009 eV or less in HSE06-D3(BJ) and RPBE (under 1%), and by 0.031 eV in rev-vdW-DF2 (3%). In the 38 quickest of 64 cases that were repeated whole, r²SCAN+rVV10's values differed by a median 0.013 eV (1%). But three of those searches ended with another path or site, and had values up to fourfold, or 1.5 eV, apart. RPBE has no dispersion term, so can put a state that dispersion binds, as it does a large adsorbed molecule, far too high. The methods' agreement is therefore also counted without it."}, {"for": ["α-cristobalite SiO₂(101) with 4.9 single silanols per nm²", "β-Si₃N₄(0001) with 6.0 NH₂ and 6.0 NH per nm²"], "about": "Plane-wave PAW DFT on slabs in VASP 6.6.1, with no zero-point terms. A learned potential proposed the structures, r²SCAN+rVV10 converged them, and any other method is a single point on those. This sort of step missed our check against measurements. Against 4 measured apparent activation energies, of silanes with silica's OH and of water with Al–CH₃, with zero-point terms added, r²SCAN+rVV10 was off by 0.27 eV on average (31% of their mean size), and too low in 2. On the same structures the error was 0.26 eV (30%) in HSE06-D3(BJ), 0.28 eV (33%) in rev-vdW-DF2, 0.48 eV (56%) in RPBE. Of 5 differences over 0.3 eV between those cases, r²SCAN+rVV10 had the right sign in 3, and was off by 0.45 eV (55%) on average. One reference was measured in supercritical CO₂, and one is our slope through two measured rates. No barrier of a metal precursor, or on a nitride, was checked. As a rough test of energies, one molecule's ligand exchanges in r²SCAN+rVV10 released this share of a whole cycle's measured heat, which includes the film's condensation: 72% for Al₂O₃. These checks, and any counts of repeated searches, are from calculations in our DFT code, another code. On our DFT code's structures for 81 cases, VASP's barriers and energies differed from that code's by a mean 0.016 eV in r²SCAN+rVV10 (1.4% of their mean size), by 0.009 eV or less in HSE06-D3(BJ) and RPBE (under 1%), and by 0.031 eV in rev-vdW-DF2 (3%). In the 38 quickest of 64 cases that were repeated whole, r²SCAN+rVV10's values differed by a median 0.013 eV (1%). But three of those searches ended with another path or site, and had values up to fourfold, or 1.5 eV, apart. RPBE has no dispersion term, so can put a state that dispersion binds, as it does a large adsorbed molecule, far too high. The methods' agreement is therefore also counted without it. A value “on a cluster” is a hybrid's on the slab, corrected to the named method on a cluster that is cut from it, and so isn't independent of that hybrid's."}], "members": [{"member": "hydroxylated monoclinic HfO₂(-111), with 2.3 terminal OH and 2.3 bridging OH per nm²", "note": "Its own record lists a doubt. Its barrier is out of a deeper well, in which a ligand has passed to the surface. ", "r²SCAN+rVV10": 1.17, "HSE06-D3(BJ)": 1.36, "rev-vdW-DF2": 1.01, "RPBE": 1.0}, {"member": "hydroxylated α-Al₂O₃(0001), with 15.3 bridging OH per nm²", "note": "Its own record lists a doubt.", "r²SCAN+rVV10": 1.48, "HSE06-D3(BJ)": 1.71, "rev-vdW-DF2": 1.41, "RPBE": 1.48}, {"member": "α-cristobalite SiO₂(101) with 4.9 single silanols per nm²", "r²SCAN+rVV10": 0.72, "HSE06-D3(BJ)": 0.71, "rev-vdW-DF2": 0.64, "RPBE": 1.29, "ωB97M-V on a cluster": 0.78}, {"member": "β-Si₃N₄(0001) with 6.0 NH₂ and 6.0 NH per nm²", "note": "Its own record lists a doubt. A deeper minimum, in which a bond had already parted, isn't counted.", "r²SCAN+rVV10": 1.27, "HSE06-D3(BJ)": 1.42, "rev-vdW-DF2": 1.19, "RPBE": 1.55}], "agreement": {"margin": 0.03, "all methods but RPBE and ωB97M-V on a cluster": {"on_each_member's_sign": {"agree": 4, "disagree": 0}, "on_each_pair's_order": {"agree": 6, "disagree": 0}}, "all methods": {"on_each_member's_sign": {"agree": 4, "disagree": 0}, "on_each_pair's_order": {"agree": 4, "disagree": 2}}, "HSE06-D3(BJ) against r²SCAN+rVV10": {"on_each_member's_sign": {"agree": 4, "disagree": 0}, "on_each_pair's_order": {"agree": 6, "disagree": 0}, "mean_difference": 0.14, "mean_absolute_difference_as_percent_of_the_mean_size": 12.5, "mean_absolute_difference_in_changes_between_members_as_percent_of_their_mean_size": 31.9}, "rev-vdW-DF2 against r²SCAN+rVV10": {"on_each_member's_sign": {"agree": 4, "disagree": 0}, "on_each_pair's_order": {"agree": 6, "disagree": 0}, "mean_difference": -0.0975, "mean_absolute_difference_as_percent_of_the_mean_size": 8.4, "mean_absolute_difference_in_changes_between_members_as_percent_of_their_mean_size": 11.3}, "RPBE against r²SCAN+rVV10": {"on_each_member's_sign": {"agree": 4, "disagree": 0}, "on_each_pair's_order": {"agree": 4, "disagree": 2}, "mean_difference": 0.17, "mean_absolute_difference_as_percent_of_the_mean_size": 22.0, "mean_absolute_difference_in_changes_between_members_as_percent_of_their_mean_size": 105.0}}}, {"quantity": "the saddle's energy from the gas, in eV", "methods_and_checks": [{"for": ["hydroxylated monoclinic HfO₂(-111), with 2.3 terminal OH and 2.3 bridging OH per nm²", "hydroxylated α-Al₂O₃(0001), with 15.3 bridging OH per nm²"], "about": "Plane-wave PAW DFT on slabs in VASP 6.6.1, with no zero-point terms. A learned potential proposed the structures, r²SCAN+rVV10 converged them, and any other method is a single point on those. This sort of step missed our check against measurements. Against 4 measured apparent activation energies, of silanes with silica's OH and of water with Al–CH₃, with zero-point terms added, r²SCAN+rVV10 was off by 0.27 eV on average (31% of their mean size), and too low in 2. On the same structures the error was 0.26 eV (30%) in HSE06-D3(BJ), 0.28 eV (33%) in rev-vdW-DF2, 0.48 eV (56%) in RPBE. Of 5 differences over 0.3 eV between those cases, r²SCAN+rVV10 had the right sign in 3, and was off by 0.45 eV (55%) on average. One reference was measured in supercritical CO₂, and one is our slope through two measured rates. No barrier of a metal precursor, or on a nitride, was checked. As a rough test of energies, one molecule's ligand exchanges in r²SCAN+rVV10 released this share of a whole cycle's measured heat, which includes the film's condensation: 72% for Al₂O₃. These checks, and any counts of repeated searches, are from calculations in our DFT code, another code. On our DFT code's structures for 81 cases, VASP's barriers and energies differed from that code's by a mean 0.016 eV in r²SCAN+rVV10 (1.4% of their mean size), by 0.009 eV or less in HSE06-D3(BJ) and RPBE (under 1%), and by 0.031 eV in rev-vdW-DF2 (3%). In the 38 quickest of 64 cases that were repeated whole, r²SCAN+rVV10's values differed by a median 0.013 eV (1%). But three of those searches ended with another path or site, and had values up to fourfold, or 1.5 eV, apart. RPBE has no dispersion term, so can put a state that dispersion binds, as it does a large adsorbed molecule, far too high. The methods' agreement is therefore also counted without it."}, {"for": ["α-cristobalite SiO₂(101) with 4.9 single silanols per nm²", "β-Si₃N₄(0001) with 6.0 NH₂ and 6.0 NH per nm²"], "about": "Plane-wave PAW DFT on slabs in VASP 6.6.1, with no zero-point terms. A learned potential proposed the structures, r²SCAN+rVV10 converged them, and any other method is a single point on those. This sort of step missed our check against measurements. Against 4 measured apparent activation energies, of silanes with silica's OH and of water with Al–CH₃, with zero-point terms added, r²SCAN+rVV10 was off by 0.27 eV on average (31% of their mean size), and too low in 2. On the same structures the error was 0.26 eV (30%) in HSE06-D3(BJ), 0.28 eV (33%) in rev-vdW-DF2, 0.48 eV (56%) in RPBE. Of 5 differences over 0.3 eV between those cases, r²SCAN+rVV10 had the right sign in 3, and was off by 0.45 eV (55%) on average. One reference was measured in supercritical CO₂, and one is our slope through two measured rates. No barrier of a metal precursor, or on a nitride, was checked. As a rough test of energies, one molecule's ligand exchanges in r²SCAN+rVV10 released this share of a whole cycle's measured heat, which includes the film's condensation: 72% for Al₂O₃. These checks, and any counts of repeated searches, are from calculations in our DFT code, another code. On our DFT code's structures for 81 cases, VASP's barriers and energies differed from that code's by a mean 0.016 eV in r²SCAN+rVV10 (1.4% of their mean size), by 0.009 eV or less in HSE06-D3(BJ) and RPBE (under 1%), and by 0.031 eV in rev-vdW-DF2 (3%). In the 38 quickest of 64 cases that were repeated whole, r²SCAN+rVV10's values differed by a median 0.013 eV (1%). But three of those searches ended with another path or site, and had values up to fourfold, or 1.5 eV, apart. RPBE has no dispersion term, so can put a state that dispersion binds, as it does a large adsorbed molecule, far too high. The methods' agreement is therefore also counted without it. A value “on a cluster” is a hybrid's on the slab, corrected to the named method on a cluster that is cut from it, and so isn't independent of that hybrid's."}], "members": [{"member": "hydroxylated monoclinic HfO₂(-111), with 2.3 terminal OH and 2.3 bridging OH per nm²", "note": "Its own record lists a doubt. Its barrier is out of a deeper well, in which a ligand has passed to the surface. ", "r²SCAN+rVV10": -1.36, "HSE06-D3(BJ)": -2.0, "rev-vdW-DF2": -1.05, "RPBE": 1.0}, {"member": "hydroxylated α-Al₂O₃(0001), with 15.3 bridging OH per nm²", "note": "Its own record lists a doubt.", "r²SCAN+rVV10": -0.14, "HSE06-D3(BJ)": -0.59, "rev-vdW-DF2": -0.14, "RPBE": 1.48}, {"member": "α-cristobalite SiO₂(101) with 4.9 single silanols per nm²", "r²SCAN+rVV10": 0.0, "HSE06-D3(BJ)": -0.3, "rev-vdW-DF2": 0.01, "RPBE": 1.29, "ωB97M-V on a cluster": -0.21}, {"member": "β-Si₃N₄(0001) with 6.0 NH₂ and 6.0 NH per nm²", "note": "Its own record lists a doubt. A deeper minimum, in which a bond had already parted, isn't counted.", "r²SCAN+rVV10": -0.04, "HSE06-D3(BJ)": -0.53, "rev-vdW-DF2": -0.02, "RPBE": 1.55, "ωB97M-V on a cluster": -0.26}], "agreement": {"margin": 0.03, "all methods but RPBE and ωB97M-V on a cluster": {"on_each_member's_sign": {"agree": 2, "disagree": 0, "too_close_to_tell": 2}, "on_each_pair's_order": {"agree": 5, "disagree": 0, "too_close_to_tell": 1}}, "all methods": {"on_each_member's_sign": {"agree": 0, "disagree": 4}, "on_each_pair's_order": {"agree": 4, "disagree": 2}}, "HSE06-D3(BJ) against r²SCAN+rVV10": {"on_each_member's_sign": {"agree": 3, "disagree": 0, "too_close_to_tell": 1}, "on_each_pair's_order": {"agree": 6, "disagree": 0}, "mean_difference": -0.47, "mean_absolute_difference_as_percent_of_the_mean_size": 122.1, "mean_absolute_difference_in_changes_between_members_as_percent_of_their_mean_size": 25.4}, "rev-vdW-DF2 against r²SCAN+rVV10": {"on_each_member's_sign": {"agree": 2, "disagree": 0, "too_close_to_tell": 2}, "on_each_pair's_order": {"agree": 5, "disagree": 0, "too_close_to_tell": 1}, "mean_difference": 0.085, "mean_absolute_difference_as_percent_of_the_mean_size": 22.1, "mean_absolute_difference_in_changes_between_members_as_percent_of_their_mean_size": 22.5}, "RPBE against r²SCAN+rVV10": {"on_each_member's_sign": {"agree": 0, "disagree": 3, "too_close_to_tell": 1}, "on_each_pair's_order": {"agree": 4, "disagree": 2}, "mean_difference": 1.72, "mean_absolute_difference_as_percent_of_the_mean_size": 445.5, "mean_absolute_difference_in_changes_between_members_as_percent_of_their_mean_size": 77.5}, "ωB97M-V on a cluster against r²SCAN+rVV10": {"on_each_member's_sign": {"agree": 1, "disagree": 0, "too_close_to_tell": 1}, "on_each_pair's_order": {"agree": 1, "disagree": 0}, "mean_difference": -0.215, "mean_absolute_difference_as_percent_of_the_mean_size": null, "mean_absolute_difference_in_changes_between_members_as_percent_of_their_mean_size": 25.0}}}, {"quantity": "the adsorption energy, in eV", "methods_and_checks": [{"for": ["hydroxylated monoclinic HfO₂(-111), with 2.3 terminal OH and 2.3 bridging OH per nm²", "hydroxylated α-Al₂O₃(0001), with 15.3 bridging OH per nm²"], "about": "Plane-wave PAW DFT on slabs in VASP 6.6.1, with no zero-point terms. A learned potential proposed the structures, r²SCAN+rVV10 converged them, and any other method is a single point on those. This sort of step missed our check against measurements. Against 4 measured apparent activation energies, of silanes with silica's OH and of water with Al–CH₃, with zero-point terms added, r²SCAN+rVV10 was off by 0.27 eV on average (31% of their mean size), and too low in 2. On the same structures the error was 0.26 eV (30%) in HSE06-D3(BJ), 0.28 eV (33%) in rev-vdW-DF2, 0.48 eV (56%) in RPBE. Of 5 differences over 0.3 eV between those cases, r²SCAN+rVV10 had the right sign in 3, and was off by 0.45 eV (55%) on average. One reference was measured in supercritical CO₂, and one is our slope through two measured rates. No barrier of a metal precursor, or on a nitride, was checked. As a rough test of energies, one molecule's ligand exchanges in r²SCAN+rVV10 released this share of a whole cycle's measured heat, which includes the film's condensation: 72% for Al₂O₃. These checks, and any counts of repeated searches, are from calculations in our DFT code, another code. On our DFT code's structures for 81 cases, VASP's barriers and energies differed from that code's by a mean 0.016 eV in r²SCAN+rVV10 (1.4% of their mean size), by 0.009 eV or less in HSE06-D3(BJ) and RPBE (under 1%), and by 0.031 eV in rev-vdW-DF2 (3%). In the 38 quickest of 64 cases that were repeated whole, r²SCAN+rVV10's values differed by a median 0.013 eV (1%). But three of those searches ended with another path or site, and had values up to fourfold, or 1.5 eV, apart. RPBE has no dispersion term, so can put a state that dispersion binds, as it does a large adsorbed molecule, far too high. The methods' agreement is therefore also counted without it."}, {"for": ["α-cristobalite SiO₂(101) with 4.9 single silanols per nm²", "β-Si₃N₄(0001) with 6.0 NH₂ and 6.0 NH per nm²"], "about": "Plane-wave PAW DFT on slabs in VASP 6.6.1, with no zero-point terms. A learned potential proposed the structures, r²SCAN+rVV10 converged them, and any other method is a single point on those. This sort of step missed our check against measurements. Against 4 measured apparent activation energies, of silanes with silica's OH and of water with Al–CH₃, with zero-point terms added, r²SCAN+rVV10 was off by 0.27 eV on average (31% of their mean size), and too low in 2. On the same structures the error was 0.26 eV (30%) in HSE06-D3(BJ), 0.28 eV (33%) in rev-vdW-DF2, 0.48 eV (56%) in RPBE. Of 5 differences over 0.3 eV between those cases, r²SCAN+rVV10 had the right sign in 3, and was off by 0.45 eV (55%) on average. One reference was measured in supercritical CO₂, and one is our slope through two measured rates. No barrier of a metal precursor, or on a nitride, was checked. As a rough test of energies, one molecule's ligand exchanges in r²SCAN+rVV10 released this share of a whole cycle's measured heat, which includes the film's condensation: 72% for Al₂O₃. These checks, and any counts of repeated searches, are from calculations in our DFT code, another code. On our DFT code's structures for 81 cases, VASP's barriers and energies differed from that code's by a mean 0.016 eV in r²SCAN+rVV10 (1.4% of their mean size), by 0.009 eV or less in HSE06-D3(BJ) and RPBE (under 1%), and by 0.031 eV in rev-vdW-DF2 (3%). In the 38 quickest of 64 cases that were repeated whole, r²SCAN+rVV10's values differed by a median 0.013 eV (1%). But three of those searches ended with another path or site, and had values up to fourfold, or 1.5 eV, apart. RPBE has no dispersion term, so can put a state that dispersion binds, as it does a large adsorbed molecule, far too high. The methods' agreement is therefore also counted without it. A value “on a cluster” is a hybrid's on the slab, corrected to the named method on a cluster that is cut from it, and so isn't independent of that hybrid's."}], "members": [{"member": "hydroxylated monoclinic HfO₂(-111), with 2.3 terminal OH and 2.3 bridging OH per nm²", "note": "Its own record lists a doubt. Its barrier is out of a deeper well, in which a ligand has passed to the surface. ", "r²SCAN+rVV10": -1.81, "HSE06-D3(BJ)": -2.43, "rev-vdW-DF2": -1.53, "RPBE": 0.06}, {"member": "hydroxylated α-Al₂O₃(0001), with 15.3 bridging OH per nm²", "note": "Its own record lists a doubt.", "r²SCAN+rVV10": -1.62, "HSE06-D3(BJ)": -2.3, "rev-vdW-DF2": -1.55, "RPBE": 0.51}, {"member": "α-cristobalite SiO₂(101) with 4.9 single silanols per nm²", "r²SCAN+rVV10": -0.72, "HSE06-D3(BJ)": -1.0, "rev-vdW-DF2": -0.62, "RPBE": 0.44, "ωB97M-V on a cluster": -0.98}, {"member": "β-Si₃N₄(0001) with 6.0 NH₂ and 6.0 NH per nm²", "note": "Its own record lists a doubt. In its adsorbed state a bond of the surface's own has already changed. A deeper minimum, in which a bond had already parted, isn't counted.", "r²SCAN+rVV10": -0.85, "HSE06-D3(BJ)": -1.41, "rev-vdW-DF2": -0.7, "RPBE": 0.77, "ωB97M-V on a cluster": -1.26}], "agreement": {"margin": 0.03, "all methods but RPBE and ωB97M-V on a cluster": {"on_each_member's_sign": {"agree": 4, "disagree": 0}, "on_each_pair's_order": {"agree": 5, "disagree": 0, "too_close_to_tell": 1}}, "all methods": {"on_each_member's_sign": {"agree": 0, "disagree": 4}, "on_each_pair's_order": {"agree": 3, "disagree": 2, "too_close_to_tell": 1}}, "HSE06-D3(BJ) against r²SCAN+rVV10": {"on_each_member's_sign": {"agree": 4, "disagree": 0}, "on_each_pair's_order": {"agree": 6, "disagree": 0}, "mean_difference": -0.535, "mean_absolute_difference_as_percent_of_the_mean_size": 42.8, "mean_absolute_difference_in_changes_between_members_as_percent_of_their_mean_size": 31.2}, "rev-vdW-DF2 against r²SCAN+rVV10": {"on_each_member's_sign": {"agree": 4, "disagree": 0}, "on_each_pair's_order": {"agree": 5, "disagree": 0, "too_close_to_tell": 1}, "mean_difference": 0.15, "mean_absolute_difference_as_percent_of_the_mean_size": 12.0, "mean_absolute_difference_in_changes_between_members_as_percent_of_their_mean_size": 16.8}, "RPBE against r²SCAN+rVV10": {"on_each_member's_sign": {"agree": 0, "disagree": 4}, "on_each_pair's_order": {"agree": 4, "disagree": 2}, "mean_difference": 1.7, "mean_absolute_difference_as_percent_of_the_mean_size": 135.6, "mean_absolute_difference_in_changes_between_members_as_percent_of_their_mean_size": 78.2}, "ωB97M-V on a cluster against r²SCAN+rVV10": {"on_each_member's_sign": {"agree": 2, "disagree": 0}, "on_each_pair's_order": {"agree": 1, "disagree": 0}, "mean_difference": -0.335, "mean_absolute_difference_as_percent_of_the_mean_size": 42.7, "mean_absolute_difference_in_changes_between_members_as_percent_of_their_mean_size": 115.4}}}, {"quantity": "the reaction energy, in eV", "methods_and_checks": [{"for": ["hydroxylated monoclinic HfO₂(-111), with 2.3 terminal OH and 2.3 bridging OH per nm²", "hydroxylated α-Al₂O₃(0001), with 15.3 bridging OH per nm²"], "about": "Plane-wave PAW DFT on slabs in VASP 6.6.1, with no zero-point terms. A learned potential proposed the structures, r²SCAN+rVV10 converged them, and any other method is a single point on those. This sort of step missed our check against measurements. Against 4 measured apparent activation energies, of silanes with silica's OH and of water with Al–CH₃, with zero-point terms added, r²SCAN+rVV10 was off by 0.27 eV on average (31% of their mean size), and too low in 2. On the same structures the error was 0.26 eV (30%) in HSE06-D3(BJ), 0.28 eV (33%) in rev-vdW-DF2, 0.48 eV (56%) in RPBE. Of 5 differences over 0.3 eV between those cases, r²SCAN+rVV10 had the right sign in 3, and was off by 0.45 eV (55%) on average. One reference was measured in supercritical CO₂, and one is our slope through two measured rates. No barrier of a metal precursor, or on a nitride, was checked. As a rough test of energies, one molecule's ligand exchanges in r²SCAN+rVV10 released this share of a whole cycle's measured heat, which includes the film's condensation: 72% for Al₂O₃. These checks, and any counts of repeated searches, are from calculations in our DFT code, another code. On our DFT code's structures for 81 cases, VASP's barriers and energies differed from that code's by a mean 0.016 eV in r²SCAN+rVV10 (1.4% of their mean size), by 0.009 eV or less in HSE06-D3(BJ) and RPBE (under 1%), and by 0.031 eV in rev-vdW-DF2 (3%). In the 38 quickest of 64 cases that were repeated whole, r²SCAN+rVV10's values differed by a median 0.013 eV (1%). But three of those searches ended with another path or site, and had values up to fourfold, or 1.5 eV, apart. RPBE has no dispersion term, so can put a state that dispersion binds, as it does a large adsorbed molecule, far too high. The methods' agreement is therefore also counted without it."}, {"for": ["α-cristobalite SiO₂(101) with 4.9 single silanols per nm²", "β-Si₃N₄(0001) with 6.0 NH₂ and 6.0 NH per nm²"], "about": "Plane-wave PAW DFT on slabs in VASP 6.6.1, with no zero-point terms. A learned potential proposed the structures, r²SCAN+rVV10 converged them, and any other method is a single point on those. This sort of step missed our check against measurements. Against 4 measured apparent activation energies, of silanes with silica's OH and of water with Al–CH₃, with zero-point terms added, r²SCAN+rVV10 was off by 0.27 eV on average (31% of their mean size), and too low in 2. On the same structures the error was 0.26 eV (30%) in HSE06-D3(BJ), 0.28 eV (33%) in rev-vdW-DF2, 0.48 eV (56%) in RPBE. Of 5 differences over 0.3 eV between those cases, r²SCAN+rVV10 had the right sign in 3, and was off by 0.45 eV (55%) on average. One reference was measured in supercritical CO₂, and one is our slope through two measured rates. No barrier of a metal precursor, or on a nitride, was checked. As a rough test of energies, one molecule's ligand exchanges in r²SCAN+rVV10 released this share of a whole cycle's measured heat, which includes the film's condensation: 72% for Al₂O₃. These checks, and any counts of repeated searches, are from calculations in our DFT code, another code. On our DFT code's structures for 81 cases, VASP's barriers and energies differed from that code's by a mean 0.016 eV in r²SCAN+rVV10 (1.4% of their mean size), by 0.009 eV or less in HSE06-D3(BJ) and RPBE (under 1%), and by 0.031 eV in rev-vdW-DF2 (3%). In the 38 quickest of 64 cases that were repeated whole, r²SCAN+rVV10's values differed by a median 0.013 eV (1%). But three of those searches ended with another path or site, and had values up to fourfold, or 1.5 eV, apart. RPBE has no dispersion term, so can put a state that dispersion binds, as it does a large adsorbed molecule, far too high. The methods' agreement is therefore also counted without it. A value “on a cluster” is a hybrid's on the slab, corrected to the named method on a cluster that is cut from it, and so isn't independent of that hybrid's."}], "members": [{"member": "hydroxylated monoclinic HfO₂(-111), with 2.3 terminal OH and 2.3 bridging OH per nm²", "note": "Its own record lists a doubt. Its barrier is out of a deeper well, in which a ligand has passed to the surface. ", "r²SCAN+rVV10": -1.59, "HSE06-D3(BJ)": -2.13, "rev-vdW-DF2": -1.32, "RPBE": -0.05}, {"member": "hydroxylated α-Al₂O₃(0001), with 15.3 bridging OH per nm²", "note": "Its own record lists a doubt.", "r²SCAN+rVV10": -1.47, "HSE06-D3(BJ)": -1.98, "rev-vdW-DF2": -1.34, "RPBE": -0.05}, {"member": "α-cristobalite SiO₂(101) with 4.9 single silanols per nm²", "r²SCAN+rVV10": -0.4, "HSE06-D3(BJ)": -0.64, "rev-vdW-DF2": -0.37, "RPBE": 0.2}, {"member": "β-Si₃N₄(0001) with 6.0 NH₂ and 6.0 NH per nm²", "note": "Its own record lists a doubt. A deeper minimum, in which a bond had already parted, isn't counted.", "r²SCAN+rVV10": -0.08, "HSE06-D3(BJ)": -0.43, "rev-vdW-DF2": -0.03, "RPBE": 0.8}], "agreement": {"margin": 0.03, "all methods but RPBE": {"on_each_member's_sign": {"agree": 3, "disagree": 0, "too_close_to_tell": 1}, "on_each_pair's_order": {"agree": 5, "disagree": 0, "too_close_to_tell": 1}}, "all methods": {"on_each_member's_sign": {"agree": 2, "disagree": 2}, "on_each_pair's_order": {"agree": 5, "disagree": 0, "too_close_to_tell": 1}}, "HSE06-D3(BJ) against r²SCAN+rVV10": {"on_each_member's_sign": {"agree": 4, "disagree": 0}, "on_each_pair's_order": {"agree": 6, "disagree": 0}, "mean_difference": -0.41, "mean_absolute_difference_as_percent_of_the_mean_size": 46.3, "mean_absolute_difference_in_changes_between_members_as_percent_of_their_mean_size": 18.9}, "rev-vdW-DF2 against r²SCAN+rVV10": {"on_each_member's_sign": {"agree": 3, "disagree": 0, "too_close_to_tell": 1}, "on_each_pair's_order": {"agree": 5, "disagree": 0, "too_close_to_tell": 1}, "mean_difference": 0.12, "mean_absolute_difference_as_percent_of_the_mean_size": 13.6, "mean_absolute_difference_in_changes_between_members_as_percent_of_their_mean_size": 14.3}, "RPBE against r²SCAN+rVV10": {"on_each_member's_sign": {"agree": 2, "disagree": 2}, "on_each_pair's_order": {"agree": 5, "disagree": 0, "too_close_to_tell": 1}, "mean_difference": 1.11, "mean_absolute_difference_as_percent_of_the_mean_size": 125.4, "mean_absolute_difference_in_changes_between_members_as_percent_of_their_mean_size": 60.0}}}]}